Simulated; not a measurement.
{"series": "Scattering at one chosen face of each conductor, with a thin quenched layer of SiOCH", "what_changes": "the conductor, and with it the face", "about": "These values are gathered from the members' own records, and the series may have further members that aren't given here. A pair of members is compared in the methods that have both. The methods disagree on it if two put it in opposite orders, each by more than any stated margin, and it's otherwise too close to tell if one is within that margin. Signs are counted likewise. A percentage is null where the mean size is within the margin. Agreement between methods doesn't show that they're right.", "quantities": [{"quantity": "drift_lost", "methods_and_checks": ["Plane-wave PAW DFT in the DFT code gave the probabilities with which the face reflects each Bloch state at the Fermi level of a half-infinite crystal into each other one. Boltzmann's equation then gave what that costs a current along the face, with the crystal's own band velocities and one mean free path for all states. Nothing is fitted. Structures were relaxed in r²SCAN (with rVV10 under a sheet), in cells about 1 nm wide, but for steps and ordered layers. A learned potential first relaxed any defects and roughness, and annealed or melted any cover that was laid at random, which may have ordered. All methods share those structures. Faces and their endings were chosen by their geometry, and not by their energies. drift_lost is 0 for a face that keeps every electron's velocity along it, and 1 for a diffuse one, and it passes 1 where electrons are turned back. One minus it is the specularity that gives a thick film the same resistivity under Fuchs' boundary condition on this crystal's own Fermi surface. That isn't the one that the free-electron formula would fit, nor the share that keeps its wavevector. The added resistivity times the thickness is for one such face on a film that is much thicker than the mean free path, and doesn't depend on that path. Both are means over the current's directions in the face, unless one is named. A point defect's cross-section is the rise in drift_lost over the flat bare face's, times the area for each defect. The atoms are frozen. Left out are roughness on scales beyond the cell, any conduction by surface states or by a covering layer itself, collisions while an electron lingers at the face, and a thin film's own quantised bands. This method missed its lab check. The main method differed from 14 measured rises in resistivity of thin single-crystal films, of 6 elemental metals, by a factor of 1.8 on average (all too low), with a guessed roughness or cover and the other face diffuse. In the one magnet it was over fourfold too low. It differed from 12 measured effects of covering or roughening a face by a factor of 2.0 on average, and on differences between one metal's covers did hardly better than predicting none. Nearly all of those measurements are from one laboratory. No compound has a firm check. Earlier calculations of scattering at faces missed too. For adsorbates in eight small cells, a cutoff of 570 eV, a thicker slab and a denser self-consistent mesh each moved drift_lost by at most 1.5%, four times the summed k-points by at most 3% (but one bare face's by 7%), and a deeper and finer relaxation by at most 6%. Cells 1.5 times as wide moved it by at most 3% for four rough faces and by +13% for an oxidised one, and raised four lone adsorbates' cross-sections by 0 to 23%. A smearing of 0.2 eV can itself change a face's reflections. Quantum wave packets, in tight-binding models fitted to DFT, were run on wide unrelaxed films 4 to 10 nm thick, with a lifetime of 15 fs. Their rise over the bulk's resistivity was the following multiple of this model's for the same finite film: 1.07 to 1.4 for rough Cu(111) and Cu(100), 1.4 to 1.6 for rough Rh(111), 1.6 to 2.4 for rough Mo(100), 0.8 to 0.9 for flat Cu(111), 1.2 to 1.3 for flat Rh(111), and 1.6 to 1.9 for flat Mo(100). On flat Cu(100) they gave a rise of 2 to 4%, where this model gives under 0.5%."], "members": [{"member": "Cu(111)", "note": "Its two samples' drift_lost differs by 0.08.", "r²SCAN": 0.981, "PBEsol": 0.965, "LAK": 0.985}, {"member": "Al(111)", "note": "Its two samples' drift_lost differs by 0.10.", "r²SCAN": 0.867, "PBEsol": 0.867, "LAK": 0.872}, {"member": "Co(0001)"}, {"member": "CoAl(110)"}, {"member": "CoSi2(111), ending in Si that lies 0.77 Å above the next layer, of Co"}, {"member": "CuAl2(110), ending in Al that lies 1.35 Å above the next layer, of Al (cut 1)", "note": "Its two samples' drift_lost differs by 0.09. Its own record has a doubt.", "r²SCAN": 0.641, "PBEsol": 0.633, "LAK": 0.646}, {"member": "Ir(111)", "r²SCAN": 0.8, "PBEsol": 0.802, "LAK": 0.807, "PBEsol+SOC": 0.8}, {"member": "IrAl(110)", "note": "Its two samples' drift_lost differs by 0.09. Its own record has a doubt."}, {"member": "Mo(110)"}, {"member": "NiAl(110)", "r²SCAN": 0.897, "PBEsol": 0.887, "LAK": 0.893}, {"member": "NiSi(010)", "note": "Its two samples' drift_lost differs by 0.06.", "r²SCAN": 0.847, "PBEsol": 0.845, "LAK": 0.846}, {"member": "NiSi2(111), ending in Si that lies 0.78 Å above the next layer, of Ni"}, {"member": "Rh(111)", "r²SCAN": 0.872, "PBEsol": 0.873, "LAK": 0.887}, {"member": "RhAl(110)"}, {"member": "Ru(0001)"}, {"member": "RuAl(110)", "r²SCAN": 0.65, "PBEsol": 0.664, "LAK": 0.66}, {"member": "TiSi2(001)", "note": "In this cell the flat bare face is reconstructed, with its outermost atoms 0.16 Å rms off the crystal's period. It may differ in another cell or when warm.", "r²SCAN": 0.786, "PBEsol": 0.792, "LAK": 0.788}, {"member": "W(110)", "r²SCAN": 0.647, "PBEsol": 0.67, "LAK": 0.657, "PBEsol+SOC": 0.68}]}, {"quantity": "one face's added resistivity times the film's thickness, in µΩ cm nm", "methods_and_checks": ["Plane-wave PAW DFT in the DFT code gave the probabilities with which the face reflects each Bloch state at the Fermi level of a half-infinite crystal into each other one. Boltzmann's equation then gave what that costs a current along the face, with the crystal's own band velocities and one mean free path for all states. Nothing is fitted. Structures were relaxed in r²SCAN (with rVV10 under a sheet), in cells about 1 nm wide, but for steps and ordered layers. A learned potential first relaxed any defects and roughness, and annealed or melted any cover that was laid at random, which may have ordered. All methods share those structures. Faces and their endings were chosen by their geometry, and not by their energies. drift_lost is 0 for a face that keeps every electron's velocity along it, and 1 for a diffuse one, and it passes 1 where electrons are turned back. One minus it is the specularity that gives a thick film the same resistivity under Fuchs' boundary condition on this crystal's own Fermi surface. That isn't the one that the free-electron formula would fit, nor the share that keeps its wavevector. The added resistivity times the thickness is for one such face on a film that is much thicker than the mean free path, and doesn't depend on that path. Both are means over the current's directions in the face, unless one is named. A point defect's cross-section is the rise in drift_lost over the flat bare face's, times the area for each defect. The atoms are frozen. Left out are roughness on scales beyond the cell, any conduction by surface states or by a covering layer itself, collisions while an electron lingers at the face, and a thin film's own quantised bands. This method missed its lab check. The main method differed from 14 measured rises in resistivity of thin single-crystal films, of 6 elemental metals, by a factor of 1.8 on average (all too low), with a guessed roughness or cover and the other face diffuse. In the one magnet it was over fourfold too low. It differed from 12 measured effects of covering or roughening a face by a factor of 2.0 on average, and on differences between one metal's covers did hardly better than predicting none. Nearly all of those measurements are from one laboratory. No compound has a firm check. Earlier calculations of scattering at faces missed too. For adsorbates in eight small cells, a cutoff of 570 eV, a thicker slab and a denser self-consistent mesh each moved drift_lost by at most 1.5%, four times the summed k-points by at most 3% (but one bare face's by 7%), and a deeper and finer relaxation by at most 6%. Cells 1.5 times as wide moved it by at most 3% for four rough faces and by +13% for an oxidised one, and raised four lone adsorbates' cross-sections by 0 to 23%. A smearing of 0.2 eV can itself change a face's reflections. Quantum wave packets, in tight-binding models fitted to DFT, were run on wide unrelaxed films 4 to 10 nm thick, with a lifetime of 15 fs. Their rise over the bulk's resistivity was the following multiple of this model's for the same finite film: 1.07 to 1.4 for rough Cu(111) and Cu(100), 1.4 to 1.6 for rough Rh(111), 1.6 to 2.4 for rough Mo(100), 0.8 to 0.9 for flat Cu(111), 1.2 to 1.3 for flat Rh(111), and 1.6 to 1.9 for flat Mo(100). On flat Cu(100) they gave a rise of 2 to 4%, where this model gives under 0.5%."], "members": [{"member": "Cu(111)", "note": "Its two samples' drift_lost differs by 0.08.", "r²SCAN": 11.44, "PBEsol": 11.15}, {"member": "Al(111)", "note": "Its two samples' drift_lost differs by 0.10.", "r²SCAN": 8.21, "PBEsol": 7.74, "LAK": 8.43}, {"member": "Co(0001)"}, {"member": "CoAl(110)"}, {"member": "CoSi2(111), ending in Si that lies 0.77 Å above the next layer, of Co"}, {"member": "CuAl2(110), ending in Al that lies 1.35 Å above the next layer, of Al (cut 1)", "note": "Its two samples' drift_lost differs by 0.09. Its own record has a doubt.", "r²SCAN": 8.4, "PBEsol": 7.9, "LAK": 8.68}, {"member": "Ir(111)", "r²SCAN": 4.69, "PBEsol": 4.71, "LAK": 4.77, "PBEsol+SOC": 4.99}, {"member": "IrAl(110)", "note": "Its two samples' drift_lost differs by 0.09. Its own record has a doubt."}, {"member": "Mo(110)"}, {"member": "NiAl(110)", "r²SCAN": 12.42, "PBEsol": 12.21, "LAK": 12.43}, {"member": "NiSi(010)", "note": "Its two samples' drift_lost differs by 0.06.", "r²SCAN": 18.37, "PBEsol": 18.36, "LAK": 18.4}, {"member": "NiSi2(111), ending in Si that lies 0.78 Å above the next layer, of Ni"}, {"member": "Rh(111)", "r²SCAN": 4.52, "PBEsol": 4.56, "LAK": 4.59}, {"member": "RhAl(110)"}, {"member": "Ru(0001)"}, {"member": "RuAl(110)", "r²SCAN": 7.09, "PBEsol": 7.22, "LAK": 7.23}, {"member": "TiSi2(001)", "note": "In this cell the flat bare face is reconstructed, with its outermost atoms 0.16 Å rms off the crystal's period. It may differ in another cell or when warm.", "r²SCAN": 12.91, "PBEsol": 13.07, "LAK": 12.9}, {"member": "W(110)", "r²SCAN": 9.41, "PBEsol": 8.99, "LAK": 10.73, "PBEsol+SOC": 10.72}]}]}